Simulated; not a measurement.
{"formula": "C26H20N6O12", "space_group": "P-1", "property": "orbital make-up of the electronic states", "method": {"name": "r²SCAN+rVV10, with Löwdin's projections of the states", "program": "our DFT code", "known_error": "In our tests on 61 crystals, our DFT code and VASP agreed within 0.05 eV on a centre and 1 point on a share nine times in ten, but another choice of orbitals often changes a share by 10 to 60% of itself, and typically moves a centre by 0.1 eV, or by 0.3 for an early metal's d and 0.7 for a metal's p."}, "notes": ["Our DFT code projects the states on free atoms' orbitals, made orthogonal by Löwdin's method, and our own script averages over energy, so counts and shares are approximate.", "A shell's centre is the mean energy of the middle 80% of its filled states, over all its element's atoms, and its marks are the means around their 10% and 90% points. Its count includes its share of the bonds, so a formally empty shell has one too.", "What a shell has below the lowest energy that is counted, as in the 2s bands of N, O and F, is left out, so its count can be short.", "Energies are from the valence-band top, and states are counted down to −12 eV. A shell may have gaps between its marks, so its centre is a mean and needn't be a level. Weight in a distant band can pull a mark far out, and the centre too.", "The shares of the highest filled and the lowest empty state are means over any states that are degenerate with them. Those within 0.3 eV can differ, since a flatter band nearby can outweigh that state.", "The rest of the states lies in shells that aren't named, such as most elements' outer s, or in no orbital, as between the atoms.", "The remaining notes are on the crystal's structure and ground state.", "In a crystal of molecules, the gap in r²SCAN+rVV10 was typically 35 to 45% narrower than by G₀W₀ in our tests."], "values": {"filled_shells": {"C 2p": {"electrons_per_atom": 2.7, "centre_eV": -4.9, "lower_mark_eV": -9.4, "upper_mark_eV": -1.4}, "H 1s": {"electrons_per_atom": 0.7, "centre_eV": -5.77, "lower_mark_eV": -9.9, "upper_mark_eV": -2.9}, "O 2p": {"electrons_per_atom": 4.5, "centre_eV": -3.2, "lower_mark_eV": -8.2, "upper_mark_eV": -0.5}, "N 2p": {"electrons_per_atom": 2.4, "centre_eV": -7.24, "lower_mark_eV": -9.8, "upper_mark_eV": -3.1}}, "shares_within_0.3_eV_of_the_valence_band_top_percent": {"O 2p": 82, "C 2p": 15, "N 2p": 1, "the rest": 2}, "shares_within_0.3_eV_of_the_conduction_band_bottom_percent": {"O 2p": 41, "C 2p": 33, "N 2p": 24, "the rest": 3}, "shares_of_the_highest_filled_state_percent": {"O 2p": 82, "C 2p": 16, "the rest": 2}, "shares_of_the_lowest_empty_state_percent": {"C 2p": 39, "O 2p": 37, "N 2p": 21, "the rest": 3}}, "structure": {"cell": {"a": 6.478, "b": 8.391, "c": 12.119, "alpha": 89.33, "beta": 77.73, "gamma": 72.01}, "sites": [["C", "2i", 0.0699, 0.06, 0.485], ["C", "2i", 0.0648, 0.7673, 0.4673], ["C", "2i", 0.1067, 0.7288, 0.351], ["C", "2i", 0.1555, 0.6419, 0.5359], ["C", "2i", 0.1799, 0.2452, 0.0658], ["C", "2i", 0.1985, 0.0765, 0.0735], ["C", "2i", 0.2259, 0.3082, 0.9606], ["C", "2i", 0.2279, 0.568, 0.3083], ["C", "2i", 0.2635, 0.9728, 0.9754], ["C", "2i", 0.2728, 0.4823, 0.4886], ["C", "2i", 0.2889, 0.2009, 0.864], ["C", "2i", 0.3113, 0.0297, 0.8665], ["C", "2i", 0.3709, 0.9159, 0.7593], ["H", "2i", 0.0419, 0.8249, 0.2956], ["H", "2i", 0.125, 0.0599, 0.3935], ["H", "2i", 0.1336, 0.6687, 0.6256], ["H", "2i", 0.1296, 0.3255, 0.1421], ["H", "2i", 0.16, 0.0262, 0.1551], ["H", "2i", 0.2163, 0.0159, 0.5219], ["H", "2i", 0.2179, 0.4384, 0.9512], ["H", "2i", 0.2668, 0.5291, 0.2194], ["H", "2i", 0.3411, 0.3781, 0.5376], ["H", "2i", 0.3781, 0.3214, 0.3412], ["O", "2i", 0.2125, 0.9101, 0.7195], ["O", "2i", 0.2648, 0.4314, 0.7559], ["O", "2i", 0.23, 0.7526, 0.0868], ["O", "2i", 0.3457, 0.6982, 0.9065], ["O", "2i", 0.4194, 0.1852, 0.6699], ["O", "2i", 0.4249, 0.16, 0.2752], ["N", "2i", 0.2813, 0.7953, 0.99], ["N", "2i", 0.3049, 0.4492, 0.3774], ["N", "2i", 0.3276, 0.2773, 0.7556]], "relaxed_in": "r²SCAN+rVV10", "starting_structure": "a measured one from the Crystallography Open Database"}, "ground_state": {"method": "r²SCAN+rVV10", "program": "our DFT code", "energy_above_hull_meV_per_atom": 422, "magnetic_order": "none"}, "run_times": {"this_property": ["Our DFT code, r²SCAN+rVV10 single point with density of states (64 atoms, 48 k-points, 315-point k-mesh for the density of states): 2.4 min on 16 vCPUs (AMD EPYC)."]}}